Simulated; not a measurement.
{"formula": "Ba2RhZn6", "space_group": "P-3m1", "property": "plasma frequency and Fermi velocity", "method": {"name": "r²SCAN", "program": "The DFT code and BoltzTraP2 26.3.1", "known_error": "In our tests on 28 metals, its plasma frequencies missed the measured ones by 13% in the median and were mostly too high, most of all in the magnets Fe and FeSn, at 1.7 and 2.6 times the measured."}, "notes": ["BoltzTraP2 interpolated the bands from 2083 irreducible k-points. The sums over the Fermi surface are at 300 K, without spin–orbit coupling. The plasma frequency is Drude's, unscreened. All electrons are taken to have one mean free path λ, which isn't calculated. Correlations that make electrons heavier are left out."], "values": {"plasma_frequency_eV": 4.15, "rms_fermi_velocity_1e5_m_per_s": 5.78, "resistivity_times_mean_free_path_1e-16_ohm_m2": 17.3, "lowest_plasma_frequency_eV": 3.91, "highest_plasma_frequency_eV": 4.6, "resistivity_times_mean_free_path_along_best_axis_1e-16_ohm_m2": 14.2, "resistivity_times_mean_free_path_along_worst_axis_1e-16_ohm_m2": 19.5}, "structure": {"cell": {"a": 6.469, "c": 5.797}, "sites": [["Ba", "2d", "1/3", "2/3", 0.1723], ["Rh", "1a", 0, 0, 0], ["Zn", "6i", 0.1487, 0.8513, 0.675]], "relaxed_in": "r²SCAN", "starting_structure": "a calculated one from the Alexandria database"}, "ground_state": {"method": "r²SCAN", "program": "dft", "energy_above_hull_meV_per_atom": 130, "magnetic_order": "none"}, "notes_on_the_results": {"notes": ["The plasma frequency is 3.91 eV in the ab plane and 4.60 along c, with a root mean square of 4.15. On their own k-mesh, these sums have 0.46 states per eV and atom at the Fermi level.", "The resistivity times λ is 19.5 × 10⁻¹⁶ Ω m² in the ab plane and 14.2 along c, with a harmonic mean of 17.3."]}, "run_times": {"this_property": ["r²SCAN single point with band energies (9 atoms, 252 k-points, bands at 52 k-points): 27 s on 4 vCPUs (Intel Xeon).", "r²SCAN single point with band energies, 8 runs (9 atoms, 252 k-points): from 10 s (bands at 328 k-points) to 40 s (bands at 2,083 k-points) on 16 vCPUs, summing to 2.3 min.", "BoltzTraP2, band interpolation and Boltzmann transport, 5 runs (9 atoms, 6 bands): from 3 s (52 irreducible k-points) to 27 s (2,083 irreducible k-points) on 4 vCPUs (Intel Xeon), summing to 49 s.", "Together these used 42 vCPU-minutes."]}}